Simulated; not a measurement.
{"formula": "FeInO3", "space_group": "P6_3/mmc", "property": "effective masses", "method": {"name": "r²SCAN+U without spin–orbit coupling or phonons, as the bare bands' conductivity masses, averaged over each edge's carriers at 300 K", "program": "The DFT code and BoltzTraP2 26.3.1"}, "notes": ["A carrier's mass is the harmonic mean over directions.", "The distance to the next band is the least at one k-point, among the states within 0.1 eV of the edge.", "The masses are averaged over magnetic domains.", "Spin–orbit coupling on its heavy atoms can change the masses markedly.", "The moments are held in their order, which a real crystal may have lost at 300 K. Another order, even of nearly the same energy, can halve or double a heavy mass.", "The magnetic cell is 4 times as large as the crystal's primitive cell. That folds the bands, so the next band can be the same one, brought from another wavevector.", "These masses can depend strongly on the U, and with the same U two codes differed by a quarter in one of our tests. Real carriers in such a crystal may hop as small polarons, which are left out.", "The remaining notes are on the crystal's structure and ground state.", "In our tests on oxides, the gap in r²SCAN with a U missed measured ones by 0.5 eV on average, and was about as often too wide as too narrow.", "r²SCAN+U can choose the wrong magnetic order, or give one to a crystal that really has none."], "caution": "Some of these results are doubtful; see the notes after them.", "structure": {"cell": {"a": 3.342, "c": 12.221}, "sites": [["Fe", "2c", "1/3", "2/3", 0.25], ["In", "2a", 0, 0, 0], ["O", "2b", 0, 0, 0.25], ["O", "4f", "1/3", "2/3", 0.0856]], "relaxed_in": "r²SCAN+U (U = 2.5 eV on Fe)", "starting_structure": "a measured one from the Crystallography Open Database"}, "values": {"electron_mass_mₑ": 2.9, "electron_masses_by_direction_mₑ": {"in the ab plane": 2.0, "along c": 31}, "electron_density_of_states_mass_mₑ": 4.2, "effective_density_of_conduction_states_at_300_K_per_cm3": 2.2e+20, "distance_to_the_next_conduction_band_of_its_spin_eV": 0.0, "hole_mass_mₑ": 5.9, "hole_masses_by_direction_mₑ": {"in the ab plane": 6.4, "along c": 5.0}, "hole_density_of_states_mass_mₑ": 7.4, "effective_density_of_valence_states_at_300_K_per_cm3": 5.1e+20, "distance_to_the_next_valence_band_of_its_spin_eV": 0.0}, "ground_state": {"method": "r²SCAN+U", "program": "dft", "energy_above_hull_meV_per_atom": 12, "magnetic_order": "antiferromagnetic"}, "notes_on_the_results": {"notes": ["The remaining notes are on the crystal's structure and ground state.", "A non-collinear magnetic order, of which none was calculated, is likely to be lower.", "In its magnetic order, a distortion shifts atoms by up to 0.02 Å, which is averaged out in the structure that is given."], "on_the_method": {"known_error": "We have no test on magnets or on bands as narrow as its holes', whose masses depend strongly on the functional and the U, and whose real carriers often hop as small polarons."}}, "run_times": {"this_property": ["r²SCAN+U single point with band energies, 9 runs (40 atoms, 108 k-points, spin-polarised): from 28 s (bands at 1 k-point) to 4.7 min (bands at 248 k-points) on 16 vCPUs, summing to 21 min.", "BoltzTraP2, band interpolation and Boltzmann transport (40 atoms, 22 bands, 463 irreducible k-points): 17 s on 4 vCPUs (AMD EPYC).", "Together these used 5.7 vCPU-hours."]}}